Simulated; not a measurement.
{"formula": "MgMnSc2O6", "space_group": "R-3", "property": "refractive index and optical absorption", "method": {"name": "r²SCAN+U by independent particles, moved to HSE06's gap, without excitons, local fields, phonons or spin–orbit coupling", "program": "dft", "known_error": "We have no test on magnets, and in our tests on 54 other crystals with direct gaps over 1.2 eV, it missed the refractive index measured below the gap by 3% on average."}, "notes": ["In a magnet one shift for all transitions is crude, and those within an ion's own shell, which colour many such crystals, are missing.", "The onsets share the error of HSE06's gap. In our tests on 44 magnetic insulators of 3d metals, HSE06 missed the measured gap, mostly an edge of absorption, by 0.7 eV on average, and was usually too wide.", "Coordinates of k are in the reciprocal axes of the conventional cell.", "The remaining notes are on the crystal's structure and ground state.", "In our tests on oxides, the gap in r²SCAN with a U missed measured ones by 0.5 eV on average, and was about as often too wide as too narrow.", "r²SCAN+U can choose the wrong magnetic order, or give one to a crystal that really has none."], "structure": {"cell": {"a": 5.269, "c": 13.18}, "sites": [["Mg", "3a", 0, 0, 0], ["Mn", "3b", 0, 0, 0.5], ["Sc", "6c", 0, 0, 0.2855], ["O", "18f", 0.0295, 0.2997, 0.5878]], "relaxed_in": "r²SCAN+U (U = 1.7 eV on Mn)", "starting_structure": "a calculated one from the Alexandria database"}, "values": {"refractive_index_at_long_wavelengths": 2.13, "electronic_permittivity": 4.52, "refractive_index_at_589_nm": 2.19, "refractive_index_at_589_nm_by_polarisation": {"across c": 2.19, "along c": 2.2}, "birefringence_at_long_wavelengths": 0.001, "birefringence_at_589_nm": 0.009, "abbe_number": 23, "onset_of_direct_absorption_at_1_per_μm_eV": 4.38, "onset_above_band_gap_eV": 0.39, "onset_of_direct_absorption_at_10_per_μm_eV": 4.55, "direct_absorption_at_589_nm_per_μm": 0, "efficiency_of_an_ideal_solar_cell_0.5_μm_thick_by_direct_absorption_percent": 0.0}, "ground_state": {"method": "r²SCAN+U", "program": "dft", "energy_above_hull_meV_per_atom": 92, "magnetic_order": "ferromagnetic"}, "notes_on_the_results": {"notes": ["Every transition is moved up by 1.30 eV, which makes the least direct gap 4.30 eV, as in HSE06. The band gap in HSE06 is 3.99 eV, and without phonons nothing is absorbed between the two.", "The transition across r²SCAN+U's least direct gap, at the zone-boundary point k = (0, 0.5, 1), is forbidden or nearly so: its Kane energy 2|p|²/m is under 0.01 eV. The first transition at that point whose mean Kane energy is 1 eV or more lies 1.87 eV higher.", "The polarisations' onsets lie close together: their spread, from where one reaches 1 per μm to where all do, is 0.07 eV.", "Up to 11 eV, the mean ε₂, smoothed by 0.1 eV, has peaks of 5.1 at 5.2 eV, 4.2 at 6.5 eV, 6.3 at 7.5 eV and 7.6 at 9.2 eV."]}, "run_times": {"this_property": ["HSE06 single point with band energies (10 atoms, 4×4×4 k-mesh, bands at 2 k-points, spin-polarised): 19 s on 16 vCPUs (AMD EPYC).", "r²SCAN+U single point with independent-particle optics (10 atoms, 8×8×8 k-mesh, 84 bands, k·p interpolation between the k-points, spin-polarised): 32 s on 16 vCPUs (AMD EPYC).", "r²SCAN+U single point with independent-particle optics (10 atoms, 8×8×8 k-mesh, 1 k-point for the optics, 31 empty bands, spin-polarised): 22 s on 16 vCPUs (AMD EPYC).", "Together these used 19 vCPU-minutes."]}}